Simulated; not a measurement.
{"material": "amorphous Zr₆₂Ni₃₈", "nominal_atomic_percent": {"Ni": 38.0, "Zr": 62.0}, "how_its_cells_were_made": "The learned potential PET-MAD-S 1.6 cooled 6 melts of about 100 atoms (starting temperature 1900 to 2300 K) at 15 to 18 K/ps, with its pressure corrected to DFT's, to 45% of their starting temperature, and then to 300 K in a few ps. VASP, in r²SCAN at one k-point, without spin, then relaxed each glass's atoms and volume at 0 K. So fast a quench leaves more disorder than a real glass has, and the composition may really crystallise or unmix.", "cell": "Number 4 of 6. One cell's values scatter about the glass's.", "atoms_in_the_cell": {"Ni": 38, "Zr": 62}, "structure": {"method": "A learned potential's quench, relaxed in r²SCAN by VASP.", "cubic_cell_side_angstrom": 12.197, "positions_angstrom": {"Ni": [[3.37, 2.2, 9.45], [7.55, 7.25, 3.54], [9.01, 3.21, 0.19], [10.23, 11.11, 2.45], [10.39, 2.75, 7.21], [3.59, 1.0, 1.34], [10.49, 5.21, 0.94], [7.52, 2.3, 10.51], [2.0, 4.37, 12.06], [11.37, 9.15, 10.99], [10.42, 4.31, 9.15], [9.59, 6.13, 4.59], [0.92, 11.16, 11.07], [0.75, 7.81, 2.89], [10.77, 8.09, 7.86], [10.26, 11.37, 10.42], [6.0, 6.44, 10.76], [1.19, 5.28, 6.09], [6.28, 4.22, 9.71], [10.4, 1.17, 5.15], [2.96, 9.98, 9.38], [6.98, 9.14, 7.97], [9.92, 7.48, 0.01], [2.42, 5.91, 2.17], [0.04, 9.97, 3.74], [8.9, 6.32, 8.34], [1.46, 1.12, 5.72], [3.75, 0.11, 6.23], [4.89, 3.69, 4.69], [1.46, 0.07, 1.3], [4.7, 11.69, 10.08], [1.55, 5.85, 10.32], [3.72, 7.14, 9.4], [5.45, 3.98, 7.33], [2.47, 8.37, 1.26], [6.69, 10.12, 0.09], [7.66, 10.53, 5.81], [0.05, 0.94, 9.9]], "Zr": [[11.27, 6.69, 9.95], [9.44, 10.45, 8.09], [0.2, 9.99, 8.71], [5.61, 11.14, 7.67], [5.7, 11.78, 1.86], [8.37, 0.67, 7.1], [11.58, 3.7, 11.53], [0.01, 3.07, 5.32], [1.94, 1.69, 11.45], [3.78, 4.63, 9.75], [5.33, 5.85, 2.92], [7.29, 7.61, 0.6], [0.69, 3.52, 8.62], [6.58, 2.62, 2.68], [9.3, 10.08, 0.31], [0.03, 0.32, 3.47], [0.97, 2.97, 1.91], [0.39, 6.51, 0.65], [2.55, 4.34, 4.13], [5.77, 1.75, 8.72], [8.23, 0.86, 0.62], [6.47, 4.23, 0.15], [7.45, 11.6, 10.24], [6.1, 1.73, 5.67], [3.97, 5.85, 6.48], [8.66, 5.32, 10.86], [3.24, 10.81, 12.17], [7.05, 5.29, 5.51], [0.19, 9.85, 1.09], [11.32, 0.59, 0.33], [11.63, 0.56, 7.42], [10.22, 8.09, 2.81], [8.55, 8.41, 9.95], [3.42, 1.29, 3.85], [8.33, 0.37, 3.73], [3.24, 2.69, 6.77], [9.84, 1.74, 9.84], [6.28, 6.64, 8.3], [2.89, 7.6, 4.29], [1.78, 8.38, 10.86], [7.71, 9.71, 3.12], [5.33, 9.02, 10.32], [8.98, 3.32, 4.96], [11.81, 5.49, 3.52], [8.48, 5.24, 2.35], [5.85, 8.05, 5.43], [2.46, 0.11, 8.58], [10.28, 10.62, 5.21], [4.85, 8.79, 2.1], [8.07, 3.76, 7.97], [5.26, 1.49, 11.69], [10.75, 5.47, 6.81], [3.91, 6.52, 0.07], [3.87, 3.57, 1.41], [5.28, 10.84, 4.67], [12.09, 8.04, 5.54], [1.52, 10.81, 5.99], [8.77, 7.99, 6.14], [3.69, 8.88, 7.22], [2.62, 10.53, 3.16], [1.42, 6.94, 7.95], [10.22, 2.71, 2.4]]}}, "density": {"method": "The volume that VASP's r²SCAN gave after the learned potential's quench.", "known_error": "Against 31 measured amorphous metals it was 3% high on average, and its root-mean-square error in a change was 9%.", "g_per_cm3": 7.22}, "resistivity": {"method": "Calculated by the Kubo–Greenwood formula, in r²SCAN without spin, by our plane-wave PAW DFT code, at 500 eV on a shifted 3×3×3 mesh. The formula's delta function is broadened to a half-width of 0.1 eV at 1/e of its height. The conductivity is averaged over the axes. The structure is VASP's relaxed one, with no thermal motion, so the temperature enters only by the Fermi function. Spin–orbit coupling, localisation beyond the cell, and a real sample's impurities, voids and surfaces are left out.", "known_error": "It narrowly missed our bar on 93 measured amorphous metals with under 40% of Mn, Fe and Co. It was about 10% low on average, and the root-mean-square error of the logarithm was 26% (32% among films), against 53% for one constant. By a split made afterwards, the 71 that are based on transition metals give 21% against 28%, with 83% of clearly different pairs in the right order, where our bar is 85%. All ten that measure over 300 µΩ cm came out at 0.4 to 0.7 of that. Only one of the 93 held nitrogen, and none was a boride or phosphide of an early transition metal.", "at_300_k_microohm_cm": 170.0, "at_other_broadenings_microohm_cm": {"0.05 eV": 181.0, "0.2 eV": 163.0, "0.4 eV": 157.0}, "notes_on_the_results": {"cautions": ["Among the checked alloys that were calculated at 100 to 200 µΩ cm, one constant did as well as this method (22%), so a small difference from another such alloy may not be real."]}}, "density_of_states": {"method": "Our sums over the same levels, in r²SCAN without spin, by our plane-wave PAW DFT code, each broadened by exp(−x²/s²) with s = 0.15 eV, and counting both spins.", "known_error": "It wasn't checked against measurements. A measured Sommerfeld coefficient is larger than the bare one, by the electrons' coupling to vibrations and spins.", "at_the_fermi_level_per_ev_and_atom": 0.94}, "run_times": ["r²SCAN ground state and Kubo–Greenwood sums in our DFT code (100 atoms): 417 s on 16 vCPUs (AMD EPYC)."]}